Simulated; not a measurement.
{"formula": "Cs2AgAsSe4", "space_group": "P-1", "property": "relaxed structure and formation energy", "method": {"name": "r²SCAN+rVV10", "program": "dft"}, "notes": ["A learned potential took the relaxation's first steps, and DFT finished it. No distortion of lower symmetry was looked for, except any that an order of spins or orbitals brings, so the crystal may be unstable against one.", "The hull is built from a list of measured and predicted phases of these elements, in the same method. Most of those were relaxed by a learned potential and then loosely by DFT, which in a few left the potential's cell as it was.", "In our tests the cohesive energies of 22 transition metals missed by 0.4 eV per atom on average, and a compound carries its elements' errors in proportion.", "A label such as Cs1 counts that element's sites, in the structure's order.", "The formation energy is relative to bcc Cs, fcc Ag, grey As and trigonal Se.", "Our list of phases has no other structure of this formula, so none was compared.", "r²SCAN+rVV10 puts Cu's and Ag's filled d levels too high, so such a compound's gap is typically 0.6 to 1.1 eV too narrow, and can close."], "structure": {"cell": {"a": 7.064, "b": 7.403, "c": 11.439, "alpha": 72.87, "beta": 74.15, "gamma": 70.07}, "sites": [["Cs", "2i", 0.239, 0.2614, 0.1035], ["Cs", "2i", 0.2565, 0.0037, 0.6982], ["Ag", "2i", 0.1295, 0.5809, 0.5801], ["As", "2i", 0.36, 0.6445, 0.2699], ["Se", "2i", 0.2302, 0.8757, 0.3946], ["Se", "2i", 0.2303, 0.7716, 0.0881], ["Se", "2i", 0.2691, 0.3577, 0.3883], ["Se", "2i", 0.2807, 0.4368, 0.7794]], "relaxed_in": "r²SCAN+rVV10", "before_relaxation": {"source": "a calculated one from the Open Quantum Materials Database", "space_group": "P-1", "cell": {"a": 7.222, "b": 7.508, "c": 11.764, "alpha": 73.18, "beta": 73.49, "gamma": 70.32}, "sites": [["Cs", "2i", 0.2413, 0.2627, 0.0985], ["Cs", "2i", 0.2593, 0.0107, 0.6926], ["Ag", "2i", 0.1355, 0.5847, 0.579], ["As", "2i", 0.359, 0.6404, 0.2706], ["Se", "2i", 0.2266, 0.8738, 0.3925], ["Se", "2i", 0.2385, 0.7665, 0.0907], ["Se", "2i", 0.259, 0.3576, 0.3855], ["Se", "2i", 0.283, 0.4418, 0.7745]]}}, "values": {"formation_energy_eV_per_atom": -0.735, "energy_above_hull_meV_per_atom": 4, "cohesive_energy_eV_per_atom": 3.06, "band_gap_eV": 1.11, "gap_is_direct": false, "least_direct_gap_eV": 1.19, "density_g_per_cm3": 4.81, "volume_Å3_per_atom": 32.96, "magnetic_order": "none", "dimensions_of_bonding": 3, "is_polar": false, "nearest_neighbours_Å": {"As–Se": 2.31, "Ag–Se": 2.57, "Cs–Se": 3.51}, "neighbours": {"Cs1": "7 Se at 3.51 to 3.76 Å", "Cs2": "9 Se at 3.61 to 4.26 Å and 2 Ag at 3.94 and 4.18 Å [1 more Se at 4.94 Å]", "Ag": "4 Se at 2.57 to 2.89 Å [AgSe₄, with angles of 85 to 124°]", "As": "4 Se (1 at 2.31, 2 at 2.34 and 1 at 2.35 Å) [AsSe₄ tetrahedron]", "Se1 and Se4": "1 As at 2.34 Å, 1 Ag at 2.57 to 2.70 Å (As–Se–Ag 86 to 111°) and 4 Cs at 3.51 to 3.98 Å", "Se2": "1 As at 2.31 Å and 5 Cs at 3.70 to 4.26 Å", "Se3": "1 As at 2.35 Å, 2 Ag at 2.63 and 2.89 Å and 3 Cs (2 at 3.61 and 1 at 3.74 Å)"}, "shortest_distances_of_other_pairs_Å": {"Ag–Ag": 3.57, "Cs–As": 4.22}, "lowest_mixture_of_other_formulas": [{"formula": "Cs3AsSe4", "space_group": "Pnma", "share_of_atoms": 0.5, "formation_energy_eV_per_atom": -1.036, "structure_is_from": "the Materials Project"}, {"formula": "CsAg2AsSe3", "space_group": "P2_1/c", "share_of_atoms": 0.328, "formation_energy_eV_per_atom": -0.5, "structure_is_by_analogy": true}, {"formula": "AgSe2", "space_group": "Pa-3", "share_of_atoms": 0.094, "formation_energy_eV_per_atom": -0.088, "structure_is_by_analogy": true}, {"formula": "CsAsSe3", "space_group": "P2_1", "share_of_atoms": 0.078, "formation_energy_eV_per_atom": -0.619, "structure_is_from": "Alexandria"}], "energy_above_that_mixture_meV_per_atom": 4}, "notes_on_the_results": {"notes": ["Through its 4 Se, Ag shares edges with 1 Ag and 1 As, and corners with 2 As. Through its 4 Se, As shares an edge with 1 Ag, and corners with 2 Ag. That count leaves out Cs.", "No moments survive from a start with parallel spins.", "The band gap is indirect, from the zone-boundary point k = (0.5, 0, 0) to Γ. The least direct gap lies at Γ. Here k is in the reciprocal axes of the conventional cell."], "on_the_method": {"known_error": "On compounds with a large volume per atom in our tests, it missed measured formation enthalpies by 0.06 eV per atom and volumes by 1.7% on average. Its competing phases and elements may have used any of our builds. Put on one zero, their energies agreed within 0.13 meV per atom in nine of ten, but about one magnetic run in fifty ended in another state."}}, "run_times": {"relaxation_and_ground_state": ["The learned potential PET-MAD, first guess at the structure, which DFT may not use (16 atoms): 20 s on 4 vCPUs (AMD EPYC).", "r²SCAN+rVV10 single point, 2 runs (16 atoms): 15 s (18 k-points, spin-polarised) and 21 s (90 k-points) on 16 vCPUs (Intel Xeon).", "r²SCAN+rVV10 relaxation (16 atoms, 18 k-points, 9 steps): 23 s on 16 vCPUs (Intel Xeon).", "r²SCAN+rVV10 single point with band energies, 2 runs (16 atoms, 18 k-points): 8 s (bands at 44 k-points) and 14 s (bands at 91 k-points) on 16 vCPUs (AMD EPYC).", "Together these used 23 vCPU-minutes."]}}